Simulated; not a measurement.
{"formula": "Sr2NpZrO6", "space_group": "C2/m", "property": "altermagnetism and spin splitting", "method": {"name": "r²SCAN+U (U = 1 eV on Np)", "program": "dft", "known_error": "Its classing of a given order agreed with a second analysis for all 137 antiferromagnets in our tests, so it is as sure as the calculated order and structure."}, "notes": ["The values leave out spin–orbit coupling.", "The remaining notes are on the crystal's structure and ground state.", "The moments on neptunium are the spins alone, without the orbital moment, which opposes the spin and is usually as large or larger. The real moments on neptunium, and their order, may be quite different, or they may vanish.", "With spin–orbit coupling a gap in r²SCAN+U is usually too narrow, so it needn't be nearer the real one than the gap without.", "r²SCAN+U can choose the wrong magnetic order, or give one to a crystal that really has none."], "structure": {"cell": {"a": 10.244, "b": 5.972, "c": 5.982, "beta": 125.05}, "sites": [["Sr", "4i", 0.2485, 0, 0.7308], ["Np", "2a", 0, 0, 0], ["Zr", "2d", 0, 0.5, 0.5], ["O", "4i", 0.2587, 0, 0.158], ["O", "8j", 0.0572, 0.2559, 0.3162]], "relaxed_in": "r²SCAN+U (U = 1 eV on Np)", "starting_structure": "a calculated one from the Open Quantum Materials Database"}, "values": {"is_altermagnet": false, "largest_spin_moment_within_a_sphere_μB": 2.59}, "ground_state": {"method": "r²SCAN+U", "program": "dft", "energy_above_hull_meV_per_atom": 26, "magnetic_order": "antiferromagnetic"}, "notes_on_the_results": {"notes": ["In the calculated order, spins are opposed in all of the Np–Np pairs at 5.93 Å and in 1/4 at 5.98 Å. The real crystal's pattern can be another.", "It isn't an altermagnet, since a translation takes one spin's atoms to the other's, which makes the two spins' bands the same at every k-point. None of the orders that were searched is one."]}}